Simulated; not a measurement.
{"formula": "Mg4Rh2Cu", "space_group": "R-3m", "property": "plasma frequency and Fermi velocity", "method": {"name": "r²SCAN", "program": "The DFT code and BoltzTraP2 26.3.1", "known_error": "In our tests on 28 metals, its plasma frequencies missed the measured ones by 13% in the median and were mostly too high, most of all in the magnets Fe and FeSn, at 1.7 and 2.6 times the measured."}, "notes": ["BoltzTraP2 interpolated the bands from 512 irreducible k-points. The sums over the Fermi surface are at 300 K, without spin–orbit coupling. The plasma frequency is Drude's, unscreened. All electrons are taken to have one mean free path λ, which isn't calculated. Correlations that make electrons heavier are left out."], "values": {"plasma_frequency_eV": 4.88, "rms_fermi_velocity_1e5_m_per_s": 6.82, "resistivity_times_mean_free_path_1e-16_ohm_m2": 15.1, "lowest_plasma_frequency_eV": 4.51, "highest_plasma_frequency_eV": 5.06, "resistivity_times_mean_free_path_along_best_axis_1e-16_ohm_m2": 14.1, "resistivity_times_mean_free_path_along_worst_axis_1e-16_ohm_m2": 17.6}, "structure": {"cell": {"a": 4.417, "c": 20.676}, "sites": [["Mg", "6c", 0, 0, 0.1308], ["Mg", "6c", 0, 0, 0.3874], ["Rh", "6c", 0, 0, 0.2614], ["Cu", "3a", 0, 0, 0]], "relaxed_in": "r²SCAN", "starting_structure": "a calculated one from the Alexandria database"}, "ground_state": {"method": "r²SCAN", "program": "dft", "energy_above_hull_meV_per_atom": 93, "magnetic_order": "none"}, "notes_on_the_results": {"notes": ["The plasma frequency is 5.06 eV in the ab plane and 4.51 along c, with a root mean square of 4.88. On their own k-mesh, these sums have 0.33 states per eV and atom at the Fermi level.", "The resistivity times λ is 14.1 × 10⁻¹⁶ Ω m² in the ab plane and 17.6 along c, with a harmonic mean of 15.1."]}, "run_times": {"this_property": ["r²SCAN single point with band energies, 2 runs (7 atoms, 392 k-points): 12 s (bands at 88 k-points) and 19 s (bands at 213 k-points) on 4 vCPUs (AMD EPYC).", "r²SCAN single point with band energies, 3 runs (7 atoms, 392 k-points): from 9 s (bands at 512 k-points) to 12 s (bands at 320 k-points) on 16 vCPUs (AMD EPYC), summing to 31 s.", "BoltzTraP2, band interpolation and Boltzmann transport, 3 runs (7 atoms, 4 bands): from 8 s (88 irreducible k-points) to 13 s (512 irreducible k-points) on 4 vCPUs (AMD EPYC), summing to 31 s.", "Together these used 12 vCPU-minutes."]}}